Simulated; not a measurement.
{"formula": "BaCaPtAl", "space_group": "R3m", "property": "Bader charges", "method": {"name": "r²SCAN+rVV10, with Bader's analysis of the density", "program": "our DFT code", "known_error": "In our tests on over 100 crystals, our DFT code's and VASP's mean charges of an element differed by 0.01 e in the median, and by about 0.3 e at most, in perchlorates, where our DFT code's match a calculation with all the electrons."}, "notes": ["A Bader charge is not an oxidation state: in a salt it's usually smaller, and in an alloy it also counts how the atoms share the space.", "Our own script averages the atoms' charges, and gives any maximum of the density on a bond between two like atoms of a non-metal or metalloid to those atoms.", "Electrons between the atoms, as in an electride, count as an atom's unless the density has a maximum there.", "The values leave out spin–orbit coupling."], "caution": "The crystal's structure or ground state is in some doubt; see the notes after the results.", "values": {"mean_charges_e": {"Ba": 0.88, "Ca": 0.98, "Pt": -3.06, "Al": 1.2}, "mean_basin_volumes_Å3": {"Ba": 40.8, "Ca": 29.4, "Pt": 45.2, "Al": 15.3}}, "structure": {"cell": {"a": 4.311, "c": 24.365}, "sites": [["Ba", "3a", 0, 0, 0], ["Ca", "3a", 0, 0, 0.1772], ["Pt", "3a", 0, 0, 0.4339], ["Al", "3a", 0, 0, 0.7647]], "relaxed_in": "r²SCAN+rVV10", "starting_structure": "a calculated one from the Alexandria database"}, "ground_state": {"method": "r²SCAN+rVV10", "program": "our DFT code", "energy_above_hull_meV_per_atom": 106, "magnetic_order": "ferromagnetic", "kind_of_order_is_decided_in_this_method": false}, "notes_on_the_results": {"notes": ["The remaining notes are on the crystal's structure and ground state.", "The magnetic order is undecided, since no order with opposed spins was tried. DFT often gives a metal weak moments that the real one lacks, so this one's may not be real."]}, "run_times": {"this_property": ["Our DFT code, r²SCAN+rVV10 single point with Bader charges, 2 runs (4 atoms, 2,048 k-points, spin-polarised): 38 to 48 s each on 16 vCPUs (AMD EPYC)."]}}